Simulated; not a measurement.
{"formula": "Cu4CdZnSn2S8", "space_group": "P-42m", "property": "point defect", "of": {"defect": "Mg on Cu's site"}, "method": {"name": "HSE06 supercell at one k-point, with the atoms held where r²SCAN left them after a search in PBEsol, and corrected for its size", "program": "VASP 6.6.1, with our DFT code for the band gap and the permittivities, and pydefect 0.10.1 for the correction"}, "notes": ["Only the nearest neighbours are listed, so longer bonds may be left out.", "A shallow level's depth isn't the hybrid's own, since the model takes its mass and permittivity from the study in r²SCAN.", "The remaining notes are on the crystal's structure and ground state.", "r²SCAN puts Cu's and Ag's filled d levels too high, so such a compound's gap is typically 0.6 to 1.1 eV too narrow, and can close."], "caution": "Some of these results are doubtful; see the notes after them.", "structure": {"cell": {"a": 5.488, "c": 10.894}, "sites": [["Cu", "4m", 0, 0.5, 0.256], ["Cd", "1a", 0, 0, 0], ["Zn", "1b", 0.5, 0.5, 0.5], ["Sn", "1c", 0, 0, 0.5], ["Sn", "1d", 0.5, 0.5, 0], ["S", "4n", 0.2569, 0.2569, 0.142], ["S", "4n", 0.2558, 0.2558, 0.6303]], "relaxed_in": "r²SCAN", "starting_structure": "a calculated one from the Materials Project"}, "values": {"host_band_gap_eV": 1.14, "stable_charges": [1, 0], "transition_levels": [{"charges": "+1/0", "above_valence_band_eV": 1.12, "below_conduction_band_eV": 0.01, "kind": "shallow donor"}]}, "ground_state": {"method": "r²SCAN", "program": "our DFT code", "energy_above_hull_meV_per_atom": 10, "magnetic_order": "none"}, "notes_on_the_results": {"notes": ["Charges from +1 to −1 were calculated, in a supercell of 64 atoms whose images lie 11.0 Å apart. There, at one mean-value k-point, away from Γ, VASP relaxed eleven defect structures with PBEsol, and then, with r²SCAN, the best at each charge that the defect held. A relaxation stops, often at its first step in the second functional, once it is predicted to gain under 4 meV more in the first or 8 meV in the second, and that gain is counted. One that runs out of steps may have up to 50 meV left. The size correction (after Kumagai and Oba) uses a static permittivity of 11.0 to 11.5 by axis, from our DFT code's perturbation theory with r²SCAN. That functional gives this crystal a direct gap of only 0.31 eV, so the permittivity is a rough one, from a coarse k-mesh that avoids the points of high symmetry.", "VASP then ran HSE06 on two of the defect's structures and on the perfect cell, with the atoms held. Those are the states that were stable in r²SCAN or might become so, and the hybrid hasn't tested any other charge. The valence-band top is the perfect cell's highest level, moved by r²SCAN's step from its k-point to the true top, and the gap of 1.1 eV is HSE06's by our DFT code. These values leave out spin–orbit coupling, which narrows the ground state's gap by 0.02 eV.", "As the Fermi level rises through the gap, the defect's charge goes from +1 to 0. (+1/0) is shallow: no deeper state of its electron was found, and a hydrogen-like model with a calculated band mass of 0.13 free-electron masses binds it by roughly 0.014 eV. No negative state was found to be stable in the gap.", "Counting from the valence-band top, the study from r²SCAN's energies, in the same gap, has (+1/0) shallow, about 0.014 eV from the conduction-band bottom by a hydrogen-like model.", "At a charge of +1, it has 4 S at 2.42 Å, where Cu had 4 S at 2.30 Å.", "In HSE06 some of the charge is in a band at a charge of 0, so that state is left out.", "At a charge of −1 the extra electrons spread widely from each of the search's usual starting structures that settled in PBEsol, whose conduction band lies too low. So four distorted starting structures were relaxed again at a k-point where that band lies 0.30 eV higher. The lowest structure that kept those electrons localised was relaxed in r²SCAN at the usual k-point, and kept them there too.", "These further numbers aren't settled. A state at a charge of 0 isn't counted, since some of the charge is in a band. If it is counted, then by HSE06's own states, at +1 and 0, (+1/0) lies 0.52 eV inside the conduction band. The energy of so spread an electron depends on the cell. At its one k-point, the perfect crystal's lowest empty level lies 0.74 eV above the conduction-band bottom, and the electron gains up to 0.10 eV by exchange with itself."], "on_the_method": {"known_error": "Twenty donors' levels were 0.13 eV from measured ones on average, but the eight deeper than 0.1 eV were 0.3 off and the worst 1.2."}}, "run_times": {"this_property": ["Our DFT code, r²SCAN single point (16 atoms, 36 k-points): 11 s on 4 vCPUs (Intel Xeon).", "Our DFT code, HSE06 single point with band energies (16 atoms, 75 k-points, bands at 4 k-points): 4.2 min on 16 vCPUs (Intel Xeon).", "Our DFT code, r²SCAN single point with band energies (16 atoms, 64 k-points, bands at 4 k-points): 12 s on 4 vCPUs (Intel Xeon).", "Our DFT code, r²SCAN DFPT permittivity and Born charges with their ground state (16 atoms, 32 k-points): 3.0 min on 16 vCPUs (Intel Xeon).", "Our DFT code, r²SCAN DFPT Γ-point phonons with their ground state (16 atoms, 32 k-points): 17 min on 16 vCPUs (Intel Xeon).", "pydefect, finite-size charge corrections, 13 runs: 2 to 4 s each on 4 vCPUs (AMD EPYC), summing to 38 s.", "Its runs, timed or not, include those on the perfect crystal, and the semilocal search for the defect's structures."]}}